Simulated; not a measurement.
{"formula": "La3OS3", "space_group": "Pnma", "property": "Bader charges", "method": {"name": "r²SCAN, with Bader's analysis of the density", "program": "our DFT code", "known_error": "In our tests on over 100 crystals, our DFT code's and VASP's mean charges of an element differed by 0.01 e in the median, and by about 0.3 e at most, in perchlorates, where our DFT code's match a calculation with all the electrons."}, "notes": ["Sites are numbered by element in the order of the structure's list, and are given only where an element's atoms differ by 0.05 e or more.", "A Bader charge is not an oxidation state: in a salt it's usually smaller, and in an alloy it also counts how the atoms share the space.", "Our own script averages the atoms' charges, and gives any maximum of the density on a bond between two like atoms of a non-metal or metalloid to those atoms.", "The remaining notes are on the crystal's structure and ground state.", "r²SCAN can choose the wrong magnetic order, or give one to a crystal that really has none."], "caution": "The crystal's structure or ground state is in some doubt; see the notes after the results.", "values": {"mean_charges_e": {"La": 1.83, "O": -1.36, "S": -1.38}, "charges_of_unlike_sites_e": {"La1": 2.0, "La2": 1.72, "La3": 1.76, "S1": -1.41, "S2": -1.35, "S3": -1.37}, "mean_basin_volumes_Å3": {"La": 21.5, "O": 14.4, "S": 27.8}}, "structure": {"cell": {"a": 11.89, "b": 4.118, "c": 13.247}, "sites": [["La", "4c", 0.033, 0.25, 0.1556], ["La", "4c", 0.1078, 0.25, 0.6097], ["La", "4c", 0.2435, 0.25, 0.8727], ["O", "4c", 0.0515, 0.25, 0.8035], ["S", "4c", 0.068, 0.25, 0.3878], ["S", "4c", 0.2708, 0.25, 0.216], ["S", "4c", 0.3529, 0.25, 0.5077]], "relaxed_in": "r²SCAN", "starting_structure": "a calculated one from the Alexandria database"}, "ground_state": {"method": "r²SCAN", "program": "our DFT code", "energy_above_hull_meV_per_atom": 25, "magnetic_order": "antiferromagnetic"}, "notes_on_the_results": {"notes": ["The remaining notes are on the crystal's structure and ground state.", "In r²SCAN, a gap as narrow as this crystal's is often half the real one, or less."]}, "run_times": {"this_property": ["Our DFT code, r²SCAN single point with Bader charges (28 atoms, 72 k-points, spin-polarised): 3.2 min on 16 vCPUs (Intel Xeon)."]}}